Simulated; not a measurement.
{"reaction": "[Hf(OH)₄(H₂O)₂] + Cl⁻ + H⁺ ⇌ [HfCl(OH)₃(H₂O)₂] + H₂O", "what": "Exchange of hydroxide, oxide or water for Cl⁻, and a proton, to give Hf(IV) with 1 × chloride, at a net charge of 0", "ligand": {"name": "chloride", "as_a_neutral_molecule": "HCl", "SMILES_without_its_movable_protons,_and_with_its_donors_numbered": "[Cl-:1]"}, "about": "An equilibrium in water at 25 °C and infinite dilution, of the sort that decides what wet etches, cleans and polishes dissolve and keep in solution. A complex here has one central atom, and is given in its lowest form found, with whatever number of bound waters that has. Ions and ligands are crossed to fill series, so many of these species would really precipitate, polymerise or react further, or form too slowly to be seen, and none of that is considered.", "series": ["Exchange of hydroxide, oxide or water for Cl⁻, and a proton, to give M(IV) with 1 × chloride, at a net charge of 0", "Exchange of hydroxide, oxide or water for L, with a charge of −1, and a proton, to give Hf(IV) with 1 × L, at a net charge of 0", "Exchange of hydroxide, oxide or water for Cl⁻, and a proton, to give Hf(IV) with n × chloride, at a net charge of 0", "Exchange of hydroxide, oxide or water for Cl⁻, and a proton, to give Hf(IV) with 1 × chloride, at a net charge of q"], "method": {"solvent": "There are two models of the water, both inside a continuum. The fuller one gives each solute 12 explicit outer waters, beyond any that are bound to its centre. The other has no outer waters. The continuum has no hydrogen bonds, and hydrates small or highly charged ions too weakly, so without outer waters a reaction that neutralises charge is often too favourable by many powers of ten.", "structures": "The learned potential OrbMol-v2, with a cheap continuum and corrections from DFT, searched the number of bound waters, the donors, the protons' places, the shape and the conformation. The lowest forms were then relaxed in B3LYP-D4 by PySCF, in C-PCM water with SMD's radii, with def2-SVP on H to F, def2-TZVP on heavier atoms (less the main groups' f functions), and diffuse functions on N, chalcogens and halogens. They were ranked by their free energy in ωB97M-V, the main method, less 8 kJ/mol for each bound water, which is our estimate of its gain from outer waters. The lowest was given outer waters, as were any close second and any likely form with one or two more bound waters, which may last only among outer ones. The lowest of those was then taken, by that method and the potential's vibrations, or by DFT's own where those were in doubt. It's used in every method. The model with no outer waters uses the form from which that cluster was begun, which needn't be its own lowest. Except under its clusters, a species is described below as it is with no outer waters.", "outer_waters": "The learned potential searched about 250 arrangements of the outer waters on that form, and B3LYP-D4 relaxed the whole of the likeliest cluster in which the solute keeps its protons and ligands. Its vibrations are from one-sided differences of DFT's forces, less the potential's estimate of their anharmonic error. A solute X has the chemical potential of X(H₂O)₁₂, less that of (H₂O)₁₂ at a twelfth of the liquid's concentration. One minimum so stands for the liquid's many arrangements. Bound waters may come off as it relaxes, which leaves more than 12 outer ones, and those further ones are subtracted at water's own chemical potential. The solute's conformation isn't searched again among the waters, so it may keep an inner hydrogen bond that they would really open. A free ligand, or an ion with only water's ligands, usually has the mean of two or three independent searches. Any CCSD(T) value with outer waters is ωB97M-V's, plus what CCSD(T) changes in the reaction without them, in which each proton is for this counted as H₃O⁺ less H₂O. There is none if a species has another form among the waters.", "free_energies": "All methods share the terms for nuclear motion: a rigid rotor with B3LYP-D4's unscaled harmonic vibrations, from differences of its forces, with Grimme's free-rotor entropy for modes under about 100 cm⁻¹. Small imaginary wavenumbers, which waters' nearly free turns often give, count as real. The terms include the spin's multiplicity and the symmetry number, which for a complex and its clusters is that of its donors on the nearest ideal polyhedron, halved if it's chiral and its ligand isn't. A linear complex has the whole molecule's, if that is larger. Other forms, conformers and orbital degeneracy aren't counted. Solutes are at 1 mol/L, and water is the pure liquid.", "stand_ins": "So it searched again, with a closed-shell element standing in for the centre, for the outer waters of [Hf(OH)₄(H₂O)₂], and for the outer waters of [HfCl(OH)₃(H₂O)₂]. DFT relaxed both results with the real element, and the second was taken if it was clearly lower or a new form.", "energies": "Final energies are single points by PySCF, in the def2-TZVPD basis with density fitting, in SMD's continuum of water at 25 °C, with SMD18's radii for Br and I and at least 2 Å for each metal. Elements past Kr have def2's scalar-relativistic core potentials, and there is no other relativity, no spin–orbit coupling and no counterpoise correction. The second continuum is C-PCM, with 1.2 times the van der Waals radii (1.32 Å for H, and at least 2.4 Å for metals) and no surface tensions. The values in a vacuum are on the same structures. There most ions with two or more negative charges don't bind their last electrons, which only the basis holds in. CCSD(T) is a composite estimate of its basis limit in a vacuum, with ωB97M-V's solvation energy added: Hartree–Fock in quadruple zeta, MP2's correlation extrapolated from triple and quadruple zeta (both by PySCF), and Psi4's DLPNO-CCSD(T) less its local MP2 in triple zeta, with its normal cut-offs, but for a tight one on pairs and looser ones on triples. The bases are jun-cc-pV(n+d)Z for H, B to F and Al to Cl, cc-pwCVnZ for the d block, and aug-cc-pwCVnZ less its highest diffuse shell for the heavier p block, with core potentials from Cu on. The d block's outer cores and the heavier p block's d shells are correlated, and other cores are frozen. On 14 small reactions of ours, the local approximation was 0.014 eV (0.6% of their mean size) from canonical CCSD(T) on average, and at most 0.04 eV (3%), and bound every complex a little too weakly.", "water": "With outer waters, a water molecule's chemical potential is the step from (H₂O)₁₂ to (H₂O)₁₃, by the means of about 16 searches of each. Without them, it's that of one molecule in the continuum, at 55.34 mol/L.", "protons": "With outer waters, the proton's chemical potential is calculated, as the step from (H₂O)₁₂ to H⁺(H₂O)₁₂. Without them it isn't calculated: its hydration free energy is −1112.5 kJ/mol, which Tissandier and colleagues derived from measurements (as given by Kelly, Cramer and Truhlar, J. Phys. Chem. B 111, 408).", "properties": "Charges, spins and Wiberg's bond orders are of ωB97M-V's orbitals in SMD, in intrinsic atomic orbitals that are built on the free atoms' Hartree–Fock orbitals. The frontier levels are that calculation's too, where the lowest empty one is often a diffuse state, and the dipole is about the centre of mass.", "tests": "Of 464 species that were searched again with twice the starts, 13 came out over 14 kJ/mol lower with outer waters, which is 2.5 powers of ten in a constant, and 13 as much higher. The largest fall was 25 kJ/mol. Of 925 searches of outer waters on ions that had several, 1 ended over 25 kJ/mol above their middle one, or the lower of two. Such a stray is left out, but wouldn't be noticed in a complex with a ligand, which nearly always has only one. In 189 reactions with no outer waters, ωB97M-V/def2-QZVPPD was 2.9 kJ/mol from the main method on average (4.2% of their free energies' mean size). In 189 reactions with no outer waters, ωB97M-V by Psi4 was 0.9 kJ/mol from the main method on average (1.3% of their free energies' mean size).", "runs": "The runs below include those on rival forms, whose warnings needn't apply to the forms that are used."}, "results": [{"model": "with 12 outer waters", "equation": "[Hf(OH)₄(H₂O)₂] + Cl⁻ + H⁺ ⇌ [HfCl(OH)₃(H₂O)₂] + H₂O", "known_error": "We found too few measured constants of this sort to check it. As a rough guide, this is the check of our binding constants. Against 553 binding constants that were measured, or follow from measured constants, ωB97M-V's values with 12 outer waters were 2.5 powers of ten off on average (50% of their mean size), with a mean error of +1.8.", "scatter": "Independent searches of one solute's outer waters scatter by about 6 kJ/mol, which here is a standard deviation of about 1.3 in the value.", "log₁₀ K of exchange": {"ωB97M-V": 3.2, "PBE0-D3(BJ)": 2.8, "r²SCAN-D4": 1.6, "CCSD(T)": 4.5}, "agreement": "The 4 methods agree in sign, and span 2.9, or 91% of ωB97M-V's value. They share the structures and the model of the water, whose errors aren't in that spread."}, {"model": "with no outer waters", "equation": "[Hf(OH)₄(H₂O)₂] + Cl⁻ + H⁺ ⇌ [HfCl(OH)₃(H₂O)₂] + H₂O", "known_error": "We found too few measured constants of this sort to check it. As a rough guide, this is the check of our binding constants. Against 553 binding constants that were measured, or follow from measured constants, ωB97M-V's values with no outer waters were 9.3 powers of ten off on average (185% of their mean size), with a mean error of +9.3.", "log₁₀ K of exchange": {"ωB97M-V": 9.2, "PBE0-D3(BJ)": 12.5, "r²SCAN-D4": 11.1, "LC-ωPBE-D3(BJ)": 12.7, "CCSD(T)": 12.2}, "agreement": "The 5 methods agree in sign, and span 3.5, or 38% of ωB97M-V's value. They share the structures and the model of the water, whose errors aren't in that spread.", "in_another_continuum": {"ωB97M-V in C-PCM": 6.5}}], "free_energy's_parts_kJ_per_mol": {"ωB97M-V energy in a vacuum": -1479.6, "ωB97M-V SMD solvation": 273.2, "the protons' cited hydration": 1112.5, "B3LYP-D4 nuclear motion, with spin and symmetry": 41.0, "total with no outer waters": -52.8, "ωB97M-V change to the model with outer waters": 34.3, "total with 12 outer waters": -18.5}, "species": [{"species": "[Hf(OH)₄(H₂O)₂]", "spin": "singlet", "coordination_number": 6, "shape": "distorted octahedral", "opposite_each_other": ["H₂O and OH", "H₂O and OH", "OH and OH"], "bonds_to_the_centre": [{"donor": "OH", "B3LYP-D4_lengths_Å": [2.021, 2.024, 2.038, 2.04], "ωB97M-V_bond_orders": [0.82, 0.81, 0.76, 0.76]}, {"donor": "H₂O", "B3LYP-D4_lengths_Å": [2.356, 2.368], "ωB97M-V_bond_orders": [0.29, 0.28]}], "ωB97M-V_charges_e": {"Hf": 1.69, "H₂O, on average": 0.17, "OH, on average": -0.51}, "most_positive_proton": {"on": "O", "ωB97M-V_charge_e": 0.435, "B3LYP-D4_bond_length_Å": 0.971}, "ωB97M-V_levels_eV": {"highest filled": -10.552, "lowest empty": 0.599}, "ωB97M-V_dipole_D": 15.72, "ωB97M-V_SMD_solvation_energy_kJ_per_mol": -217.2, "CCSD_T1_diagnostic": 0.015, "B3LYP-D4_zero_point_energy_kJ_per_mol": 253.5, "symmetry_number": 2, "searched": {"relaxations by the learned potential": 264, "constitutions ranked by DFT": 9, "forms that DFT began to relax": 6}, "other_forms": [{"form": "[Hf(OH)₄(H₂O)]", "spin": "singlet", "shape": "trigonal bipyramidal", "donors": {"OH": 4, "H₂O": 1}, "free_energy_above_it_with_no_outer_waters_kJ_per_mol": {"ωB97M-V": 10.7, "PBE0-D3(BJ)": 4.7, "r²SCAN-D4": 11.2, "LC-ωPBE-D3(BJ)": 7.1}}], "its_clusters_with_outer_waters": [{"hydrogen_bonds_given_to_the_outer_waters": 7, "hydrogen_bonds_taken_from_them": 5, "ωB97M-V_charge_on_them_e": 0.03, "B3LYP-D4_bonds_to_the_centre_Å": {"OH": [1.998, 2.036, 2.067, 2.097], "H₂O": [2.283, 2.369]}, "ωB97M-V_chemical_potential_less_that_with_no_outer_waters_kJ_per_mol": -18.2}, {"hydrogen_bonds_given_to_the_outer_waters": 8, "hydrogen_bonds_taken_from_them": 5, "ωB97M-V_charge_on_them_e": 0.0, "B3LYP-D4_bonds_to_the_centre_Å": {"OH": [2.013, 2.021, 2.071, 2.114], "H₂O": [2.293, 2.334]}, "ωB97M-V_chemical_potential_less_that_with_no_outer_waters_kJ_per_mol": -17.4}, {"hydrogen_bonds_given_to_the_outer_waters": 6, "hydrogen_bonds_taken_from_them": 4, "ωB97M-V_charge_on_them_e": 0.13, "B3LYP-D4_bonds_to_the_centre_Å": {"OH": [2.0, 2.057, 2.061, 2.087], "H₂O": [2.28, 2.326]}, "ωB97M-V_chemical_potential_less_that_with_no_outer_waters_kJ_per_mol": -18.5}]}, {"species": "Cl⁻", "spin": "singlet", "ωB97M-V_most_negative_donor's_charge_e": -1.0, "ωB97M-V_levels_eV": {"highest filled": -8.9, "lowest empty": 2.17}, "ωB97M-V_dipole_D": 0.0, "ωB97M-V_SMD_solvation_energy_kJ_per_mol": -269.7, "CCSD_T1_diagnostic": 0.0066, "B3LYP-D4_zero_point_energy_kJ_per_mol": 0.0, "symmetry_number": 1, "its_clusters_with_outer_waters": [{"hydrogen_bonds_given_to_the_outer_waters": 0, "hydrogen_bonds_taken_from_them": 4, "ωB97M-V_charge_on_them_e": -0.25, "ωB97M-V_chemical_potential_less_that_with_no_outer_waters_kJ_per_mol": -32.2}, {"hydrogen_bonds_given_to_the_outer_waters": 0, "hydrogen_bonds_taken_from_them": 4, "ωB97M-V_charge_on_them_e": -0.27, "ωB97M-V_chemical_potential_less_that_with_no_outer_waters_kJ_per_mol": -30.5}, {"hydrogen_bonds_given_to_the_outer_waters": 0, "hydrogen_bonds_taken_from_them": 4, "ωB97M-V_charge_on_them_e": -0.26, "ωB97M-V_chemical_potential_less_that_with_no_outer_waters_kJ_per_mol": -31.9}]}, {"species": "[HfCl(OH)₃(H₂O)₂]", "spin": "singlet", "coordination_number": 6, "shape": "distorted octahedral", "opposite_each_other": ["Cl and OH", "H₂O and OH", "H₂O and OH"], "bonds_to_the_centre": [{"donor": "Cl", "B3LYP-D4_lengths_Å": [2.552], "ωB97M-V_bond_orders": [0.62]}, {"donor": "OH", "B3LYP-D4_lengths_Å": [1.995, 1.995, 2.008], "ωB97M-V_bond_orders": [0.88, 0.88, 0.81]}, {"donor": "H₂O", "B3LYP-D4_lengths_Å": [2.332, 2.333], "ωB97M-V_bond_orders": [0.3, 0.3]}], "ωB97M-V_charges_e": {"Hf": 1.61, "Cl": -0.58, "OH, on average": -0.46, "H₂O, on average": 0.18}, "most_positive_proton": {"on": "O", "ωB97M-V_charge_e": 0.44, "B3LYP-D4_bond_length_Å": 0.971}, "ωB97M-V_levels_eV": {"highest filled": -10.347, "lowest empty": 0.56}, "ωB97M-V_dipole_D": 14.76, "ωB97M-V_SMD_solvation_energy_kJ_per_mol": -182.9, "CCSD_T1_diagnostic": 0.0144, "B3LYP-D4_zero_point_energy_kJ_per_mol": 222.0, "symmetry_number": 1, "searched": {"relaxations by the learned potential": 264, "constitutions ranked by DFT": 10, "forms that DFT began to relax": 6}, "other_forms": [{"form": "[HfCl(OH)₃(H₂O)₃]", "spin": "singlet", "shape": "capped octahedral", "donors": {"Cl": 1, "OH": 3, "H₂O": 3}, "free_energy_above_it_with_no_outer_waters_kJ_per_mol": {"ωB97M-V": 23.6, "PBE0-D3(BJ)": 29.9, "r²SCAN-D4": 23.1, "LC-ωPBE-D3(BJ)": 31.3}}], "B3LYP-D4_harmonic_wavenumbers_cm⁻¹": "75i 89 94 108 121 131 136 160 164 176 179 185 199 218 240 248 274 298 317 321 362 409 530 534 558 568 606 1559 1570 3748 3750 3825 3826 3841 3844 3845", "B3LYP-D4_atoms_Å": "Hf 0.000 0.000 0.000; Cl -0.825 2.385 -0.376; O 1.264 -1.548 -0.194; O 0.444 0.264 -2.276; O -1.720 -0.910 -0.440; O 1.992 1.193 0.215; O -0.269 0.016 1.977; H -2.039 -1.203 -1.304; H 2.821 0.761 -0.051; H 1.194 -0.223 -2.655; H 2.185 -1.530 -0.487; H 0.393 -0.005 2.681; H 0.437 1.137 -2.701; H 2.061 2.118 -0.072", "its_clusters_with_outer_waters": [{"hydrogen_bonds_given_to_the_outer_waters": 6, "hydrogen_bonds_taken_from_them": 5, "ωB97M-V_charge_on_them_e": 0.15, "B3LYP-D4_bonds_to_the_centre_Å": {"Cl": [2.569], "OH": [1.984, 2.015, 2.066], "H₂O": [2.268, 2.298]}, "ωB97M-V_chemical_potential_less_that_with_no_outer_waters_kJ_per_mol": -17.3}], "the_first_cluster's_B3LYP-D4_atoms_Å": "Hf 0.000 0.000 0.000; Cl -0.673 2.437 0.456; O 0.895 -1.716 -0.724; O 0.413 0.658 -2.163; O -1.914 -0.405 -0.479; O 2.069 0.889 0.269; O 0.001 -0.639 1.878; H -2.179 -1.169 -1.043; H 2.857 0.360 -0.016; H 1.352 0.528 -2.484; H 1.252 -1.707 -1.625; H 0.783 -0.920 2.402; H 0.111 1.565 -2.443; H 2.245 1.828 -0.027; O -0.625 -3.979 -0.893; H -0.038 -3.186 -0.789; H -0.098 -4.617 -1.397; O -2.548 -2.483 -2.235; H -2.075 -1.988 -2.940; H -1.883 -3.107 -1.862; O -0.641 3.047 -2.814; H -0.900 3.254 -1.899; H -1.449 2.643 -3.238; O 2.031 3.711 -3.180; H 1.073 3.492 -3.195; H 2.454 3.009 -3.697; O -2.756 1.702 -3.823; H -2.302 0.849 -3.995; H -3.227 1.553 -2.965; O 2.964 -2.662 0.677; H 2.141 -2.408 0.170; H 3.090 -3.612 0.537; O 2.875 0.086 -2.985; H 3.365 0.796 -3.425; H 3.415 -0.153 -2.196; O 4.155 -0.601 -0.618; H 3.930 -1.450 -0.163; H 5.055 -0.368 -0.344; O 2.493 3.414 -0.484; H 1.708 3.834 -0.097; H 2.366 3.511 -1.462; O -1.253 -0.702 -3.956; H -0.770 -0.943 -4.761; H -0.582 -0.309 -3.351; O -3.827 1.303 -1.319; H -3.128 0.693 -0.954; H -4.646 0.786 -1.297; O 2.303 -1.621 3.143; H 2.948 -0.925 3.342; H 2.628 -2.038 2.309"}], "run_times": ["a search by a learned potential (OrbMol-v2, with a cheap continuum), with single points by B3LYP-D4 in C-PCM water in PySCF, 3 runs (3 to 20 atoms): 18 to 224 s each on 8 vCPUs (AMD EPYC).", "relaxation of the likeliest forms by B3LYP-D4 in C-PCM water, in PySCF, 2 runs (17 to 18 atoms): 314 to 431 s each on 8 vCPUs (AMD EPYC).", "a search by a learned potential (OrbMol-v2, with a cheap continuum), with single points and forces by B3LYP-D4 in C-PCM water in PySCF, 2 runs (20 to 21 atoms): 214 to 217 s each on 8 vCPUs (AMD EPYC).", "relaxation of the likeliest forms by B3LYP-D4 in C-PCM water, in PySCF (3 atoms): 17 s on 4 vCPUs (AMD EPYC).", "vibrations by B3LYP-D4 in C-PCM water, in PySCF, 2 runs (3 to 12 atoms): 5 to 464 s each on 4 vCPUs (AMD EPYC).", "def2-TZVPD single points in PySCF, in four functionals in SMD water, and in ωB97M-V also in C-PCM and a vacuum, 10 runs (1 to 17 atoms): 9 to 387 s each on 4 vCPUs (AMD EPYC, Intel Xeon).", "vibrations by B3LYP-D4 in C-PCM water, in PySCF, 3 runs (14 to 17 atoms): 174 to 273 s each on 16 vCPUs (AMD EPYC, Intel Xeon).", "a search for forms with more bound waters by a learned potential (OrbMol-v2, with a cheap continuum), with single points by B3LYP-D4 in C-PCM water in PySCF, 2 runs (20 to 21 atoms): 59 to 96 s each on 8 vCPUs (AMD EPYC, Intel Xeon).", "a search of outer waters by a learned potential (OrbMol-v2, with a cheap continuum), 7 runs (37 to 51 atoms): 419 to 890 s each on 32 vCPUs (AMD EPYC, Intel Xeon).", "relaxation with outer waters by B3LYP-D4 in C-PCM water, in PySCF, 11 runs (37 to 51 atoms): 310 to 1,146 s each on 16 vCPUs (AMD EPYC, Intel Xeon).", "a search of outer waters by a learned potential (OrbMol-v2, with a cheap continuum), with a closed-shell stand-in for the centre, 4 runs (50 to 51 atoms): 645 to 1,226 s each on 32 vCPUs (AMD EPYC, Intel Xeon).", "vibrations with outer waters by B3LYP-D4 in C-PCM water, in PySCF, 11 runs (37 to 51 atoms): 642 to 2,496 s each on 32 vCPUs (AMD EPYC, Intel Xeon).", "def2-TZVPD single points in PySCF, in three functionals in SMD water, 4 runs (50 to 51 atoms): 871 to 1,152 s each on 16 vCPUs (AMD EPYC, Intel Xeon).", "single point by B3LYP-D4 in C-PCM water, in PySCF (1 atoms): 11 s on 4 vCPUs (AMD EPYC).", "def2-TZVPD single points in PySCF, in three functionals in SMD water, 3 runs (37 atoms): 535 to 639 s each on 8 vCPUs (AMD EPYC, Intel Xeon)."]}